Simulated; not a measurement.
{"formula": "Al11O15N", "space_group": "P1", "property": "Seebeck coefficient against doping and temperature", "of": {"carriers": "electrons"}, "method": {"name": "Boltzmann equation at a constant relaxation time, on HSE06's bands with spin–orbit coupling, as our own script fitted them to its levels and r²SCAN's", "program": "The DFT code and BoltzTraP2 26.3.1", "known_error": "In our only tests with gaps over 1 eV in r²SCAN, on three oxides and TiCoSb, whose gaps reach 2.2 eV, it fell short of all 14 measured coefficients, typically by a third."}, "notes": ["But for a few atoms, the crystal's cell is nearly 2 copies of a smaller one. The smaller cell's bands and phonon branches are folded into this one's zone, so a gap may be direct, or a state or mode lie at Γ, only by that folding.", "BoltzTraP2 interpolated the bands from 382 k-points that symmetry leaves distinct, and misses further points near the edges by about 1 meV.", "Each mass is that of one parabolic band with as many electrons and the same conductivity or Seebeck coefficient.", "The values without an axis are for grains of all orientations side by side. In so low a symmetry the axes are the conductivity's principal ones, which are found anew at each doping and temperature.", "While one sign of carrier conducts, the coefficient depends on how the relaxation time changes with energy, and not on its length. The second set of values has scattering in proportion to the density of states, which in doped crystals missed measurements by more, nearly always falling short, and sometimes had the wrong sign.", "The highest power factor is sought among the dopings of 10¹⁷ to 10²¹ per cm³ that give the coefficient the carriers' own sign, and leave the Fermi level within 0.5 eV of the gap.", "Doping only moves the Fermi level in the static crystal's bands, which is crude at 10²¹ per cm³. Phonon drag and polarons are left out, and whether the crystal can be so doped or so heated isn't calculated.", "The remaining notes are on the crystal's structure and ground state.", "The gap in r²SCAN is typically 20 to 30% too narrow, by our tests."], "caution": "Some of these results are doubtful; see the notes after them.", "structure": {"cell": {"a": 5.58, "b": 5.642, "c": 7.872, "alpha": 89.85, "beta": 88.84, "gamma": 89.77}, "sites": [["Al", "1a", 0, 0, 0], ["Al", "1a", 0.0009, 0.4875, 0.0002], ["Al", "1a", 0.0145, 0.2455, 0.6168], ["Al", "1a", 0.0311, 0.7396, 0.3555], ["Al", "1a", 0.2668, 0.2421, 0.2382], ["Al", "1a", 0.2721, 0.7498, 0.7372], ["Al", "1a", 0.5007, 0.745, 0.1191], ["Al", "1a", 0.5196, 0.236, 0.8568], ["Al", "1a", 0.5343, 0.002, 0.4844], ["Al", "1a", 0.5328, 0.4884, 0.4743], ["Al", "1a", 0.7596, 0.7499, 0.738], ["O", "1a", 0.0163, 0.9745, 0.7453], ["O", "1a", 0.0171, 0.5157, 0.7461], ["O", "1a", 0.035, 0.4869, 0.2278], ["O", "1a", 0.0365, 0.9951, 0.2283], ["O", "1a", 0.242, 0.7405, 0.978], ["O", "1a", 0.2484, 0.2436, 0.9927], ["O", "1a", 0.2812, 0.2465, 0.4818], ["O", "1a", 0.283, 0.7342, 0.4968], ["O", "1a", 0.497, 0.4889, 0.245], ["O", "1a", 0.4975, 0.9958, 0.2508], ["O", "1a", 0.5161, 0.5079, 0.7297], ["O", "1a", 0.7531, 0.2488, 0.4987], ["O", "1a", 0.7619, 0.7383, 0.4896], ["O", "1a", 0.7754, 0.7425, 0.9853], ["O", "1a", 0.7877, 0.2458, 0.972], ["N", "1a", 0.5149, 0.9737, 0.727]], "relaxed_in": "r²SCAN", "starting_structure": "a calculated one from the Materials Project"}, "values": {"net_doping_per_cm3": [1e+18, 1e+19, 1e+20, 1e+21], "seebeck_coefficient_microvolt_per_K": {"300 K": [-372, -184, -54, null], "600 K": [-462, -267, -102, null], "900 K": [-515, -319, -140, null]}, "seebeck_coefficient_with_scattering_by_density_of_states_microvolt_per_K": {"300 K": [-323, -144, -34, null], "600 K": [-413, -222, -69, null], "900 K": [-465, -270, -100, null]}, "seebeck_coefficient_by_axis_microvolt_per_K": {"best conducting": {"300 K": [-372, -185, -54, null], "600 K": [-462, -268, -102, null], "900 K": [-515, -319, -141, null]}, "second": {"300 K": [-372, -184, -54, null], "600 K": [-462, -267, -102, null], "900 K": [-515, -319, -140, null]}, "third": {"300 K": [-372, -184, -54, null], "600 K": [-462, -267, -102, null], "900 K": [-515, -319, -140, null]}}, "conductivity_over_relaxation_time_1e18_per_ohm_m_s": {"300 K": [0.072, 0.71, 6.8, null], "600 K": [0.07, 0.69, 6.7, null], "900 K": [0.068, 0.68, 6.6, null]}, "conductivity_over_relaxation_time_by_axis_1e18_per_ohm_m_s": {"best conducting": {"300 K": [0.074, 0.73, 7.0, null], "600 K": [0.072, 0.72, 6.9, null], "900 K": [0.07, 0.7, 6.8, null]}, "second": {"300 K": [0.071, 0.71, 6.7, null], "600 K": [0.069, 0.69, 6.6, null], "900 K": [0.067, 0.67, 6.5, null]}, "third": {"300 K": [0.07, 0.69, 6.6, null], "600 K": [0.068, 0.68, 6.5, null], "900 K": [0.066, 0.66, 6.4, null]}}, "fermi_level_above_the_conduction_band_bottom_eV": {"300 K": [-0.04, 0.03, 0.19, null], "600 K": [-0.15, -0.02, 0.18, null], "900 K": [-0.27, -0.08, 0.16, null]}, "conductivity_mass_in_electron_masses": {"300 K": [0.39, 0.4, 0.42, null], "600 K": [0.4, 0.41, 0.42, null], "900 K": [0.41, 0.42, 0.43, null]}, "seebeck_mass_in_electron_masses": {"300 K": [0.39, 0.39, 0.39, null], "600 K": [0.39, 0.39, 0.4, null], "900 K": [0.39, 0.39, 0.4, null]}, "highest_power_factor_over_relaxation_time_1e10_W_per_m_K2_s": {"300 K": 2.6, "600 K": 7.2, "900 K": 13}, "doping_at_that_power_factor_per_cm3": {"300 K": 2e+19, "600 K": 6e+19, "900 K": 1e+20}, "seebeck_coefficient_at_that_power_factor_microvolt_per_K": {"300 K": -130, "600 K": -132, "900 K": -135}, "gap_of_these_bands_eV": 5.96}, "ground_state": {"method": "r²SCAN", "program": "dft", "energy_above_hull_meV_per_atom": 53, "magnetic_order": "none"}, "notes_on_the_results": {"notes": ["The bands are r²SCAN's, corrected by a fit to HSE06's own levels at 52 k-points. Near the edges the fit misses a point that is left out of it by about 6 meV, on average.", "The bands have a gap of 5.96 eV, against a gap of 5.05 eV in r²SCAN with spin–orbit coupling.", "Within 0.3 eV of their bottom, the conduction bands have minima at Γ (one valley).", "A null Seebeck coefficient at one doping is where the Fermi level would lie over 0.5 eV beyond the gap, which wasn't calculated."]}, "run_times": {"this_property": ["r²SCAN+SOC single point with band energies, 8 runs (27 atoms, 36 k-points): from 20 s (bands at 10 k-points) to 62 s (bands at 80 k-points) on 16 vCPUs (AMD EPYC), summing to 5.9 min.", "Gaussian-process model of a hybrid's correction to the bands, 4 runs: 4 to 9 s each on 4 vCPUs (AMD EPYC), summing to 21 s.", "HSE06+SOC single point with band energies, 3 runs (27 atoms, 18 k-points, light settings): from 3.2 min (bands at 12 k-points) to 3.7 min (bands at 18 k-points) on 16 vCPUs (AMD EPYC), summing to 10 min.", "BoltzTraP2, band interpolation and Boltzmann transport (27 atoms, 12 bands, 382 irreducible k-points): 7 s on 4 vCPUs (AMD EPYC).", "BoltzTraP2, band interpolation and search for valleys (27 atoms, 12 bands, 382 irreducible k-points): 4 s on 4 vCPUs (AMD EPYC).", "Together these used 4.3 vCPU-hours."]}}